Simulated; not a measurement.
{"formula": "Li2HfI6", "space_group": "R-3", "property": "one free layer's structure and bands, and the energy to peel it off the crystal", "method": {"name": "r²SCAN+rVV10, with HSE06 for the gap that is marked so", "program": "dft", "known_error": "In our tests its exfoliation energies lay within the wide scatter of measurements for three crystals and 35% under the one measurement for a fourth, the gaps of 11 monolayers were on average a fifth narrower than tunnelling spectra give on a substrate (which itself narrows them), and the ionisation energies of three dichalcogenides were within 0.15 eV of the usual values on a substrate, so that with the narrow gaps their affinities came out 0.4 to 0.6 eV too large, while wide-gap BN's ionisation energy was 1.5 eV too small. Those tests were all without HSE06."}, "notes": ["The layer's other figures leave out spin–orbit coupling.", "The shortest contact between the crystal's layers is I–I.", "The layer was relaxed with about 14 Å of vacuum between its images, keeping its symmetry, and wasn't tested for distortions or unstable vibrations. Its cell is converged to about 0.3% by its stress, with any steps made between relaxations in fixed cells.", "The space group and the ground state are the bulk crystal's, as are the sizes of the errors in the later notes, though their warnings about the method hold for the layer too.", "The remaining notes are on the crystal's structure and ground state.", "The gap of a halide in r²SCAN+rVV10 is typically 25 to 35% too narrow, by our tests.", "With spin–orbit coupling a gap in r²SCAN+rVV10 is usually too narrow, so it needn't be nearer the real one than the gap without."], "caution": "Some of these results are doubtful; see the notes after them.", "structure": {"free_layer": {"layer_group_in_its_standard_setting": "p-31m", "cell": {"a": 7.207, "b": 7.207, "gamma": 120.0}, "columns": ["element", "x", "y", "height_Å"], "atoms": [["Li", 0.3333, 0.6667, 0.0], ["Li", 0.6667, 0.3333, 0.0], ["Hf", 0.0, 0.0, 0.0], ["I", 0.0, 0.6791, -1.665], ["I", 0.3209, 0.3209, -1.665], ["I", 0.6791, 0.0, -1.665], ["I", 0.0, 0.3209, 1.665], ["I", 0.3209, 0.0, 1.665], ["I", 0.6791, 0.6791, 1.665]], "relaxed_in": "r²SCAN+rVV10"}, "bulk_crystal": {"cell": {"a": 7.196, "c": 20.359}, "sites": [["Li", "6c", 0, 0, 0.3327], ["Hf", "3a", 0, 0, 0], ["I", "18f", 0.0019, 0.3223, 0.0818]], "relaxed_in": "r²SCAN+rVV10", "starting_structure": "a calculated one, made by putting other elements into a structure from the Materials Project or the Crystallography Open Database and relaxing it with the learned potential PET-OMat"}}, "values": {"exfoliation_energy_meV_per_Å2": 12.7, "exfoliation_energy_meV_per_atom": 63, "layer_band_gap_eV": 2.56, "layer_gap_is_direct": null, "layer_least_direct_gap_eV": 2.66, "layer_least_direct_gap_at": "Γ", "layer_band_gap_hse06_eV": 3.15, "layer_band_gap_with_spin_orbit_eV": 2.17, "layer_ionisation_energy_eV": 6.57, "layer_electron_affinity_eV": 4.01, "layer_magnetic_order": "none", "layer_thickness_between_outermost_nuclei_Å": 3.33, "layer_strain_when_freed_percent": 0.2, "layer_spacing_in_the_crystal_Å": 6.79, "shortest_contact_between_layers_Å": 4.17}, "ground_state": {"method": "r²SCAN+rVV10", "program": "dft", "energy_above_hull_meV_per_atom": 0, "magnetic_order": "none"}, "notes_on_the_results": {"notes": ["The layer's gap comes out indirect, with its valence top at Γ and its conduction bottom at M, but by under 0.1 eV, too little for the method to settle.", "In HSE06, by the DFT code, at the same positions and without spin–orbit coupling, the layer's gap is 3.15 eV, indirect by 0.11 eV. The crystal's gap in HSE06 is 3.01 eV.", "In the DFT code's r²SCAN+rVV10, the layer's gap is 2.17 eV with spin–orbit coupling and 2.56 eV without."]}, "run_times": {"this_property": ["r²SCAN+rVV10 single point, 9 runs (9 atoms): from 11 s to 22 s (both of those: 4×4×4 k-mesh) on 4 vCPUs (Intel Xeon), summing to 2.3 min.", "r²SCAN+rVV10 relaxation in a fixed cell, 3 runs (9 atoms, 16 k-points, cell with vacuum): from 18 s (4 steps) to 31 s (6 steps) on 4 vCPUs (Intel Xeon), summing to 69 s.", "r²SCAN+rVV10 single point with band energies, 4 runs (9 atoms, bands at 28 k-points, cell with vacuum): from 7 s to 16 s (both of those: 12 k-points) on 16 vCPUs, summing to 41 s.", "HSE06 single point with band energies, 2 runs (9 atoms): 27 s (12 k-points, bands at 4 k-points, cell with vacuum) and 59 s (50 k-points, bands at 2 k-points) on 16 vCPUs.", "r²SCAN+rVV10+SOC single point with band energies, 2 runs (9 atoms, 12 k-points, cell with vacuum): 10 s (bands at 8 k-points) and 32 s (with a search for the band edges over many further k-points) on 16 vCPUs.", "Together these used 59 vCPU-minutes."]}}